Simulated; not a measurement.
{"formula": "Hf2Pd2InBi", "space_group": "I-42d", "property": "spin–orbit splittings at the band edges", "method": {"name": "r²SCAN with spin–orbit coupling", "program": "dft", "known_error": "In our tests on 11 semiconductors with no atom heavier than tellurium, r²SCAN's split-off energies were typically 5% under the measured ones (in Carrier and Wei, arXiv:cond-mat/0403409), while its gaps are usually too narrow, and its spin splittings have had only one test against measurement (Sakano et al., arXiv:1205.3005)."}, "notes": ["The bands, and so the gap, were made self-consistent with spin–orbit coupling, with no atom moved.", "Coordinates of k are in the reciprocal axes of the conventional cell.", "The remaining notes are on the crystal's structure and ground state.", "Without spin–orbit coupling, the gap in r²SCAN of a compound of Pb, Bi or Po can be far wider than the real one, as it is in PbTe and Bi₂Te₃."], "values": {"r²SCAN_gap_without_the_coupling_eV": 0.38, "r²SCAN_gap_with_the_coupling_eV": 0.38, "valence_top_at": "near k = (0.08, 0.08, 0)", "conduction_bottom_at": "near k = (0.02, 0, 0.02)", "valence_spin_splitting_meV": 36, "valence_spin_splitting_coefficient_α_eV_Å": 0.14, "conduction_spin_splitting_meV": 12, "conduction_spin_splitting_coefficient_α_eV_Å": 0.29}, "structure": {"cell": {"a": 6.383, "c": 12.807}, "sites": [["Hf", "8c", 0, 0, 0.2441], ["Pd", "8d", 0.2478, 0.25, 0.125], ["In", "4a", 0, 0, 0], ["Bi", "4b", 0, 0, 0.5]], "relaxed_in": "r²SCAN", "starting_structure": "a calculated one from the Open Quantum Materials Database"}, "ground_state": {"method": "r²SCAN", "program": "dft", "energy_above_hull_meV_per_atom": 0, "magnetic_order": "none"}, "notes_on_the_results": {"notes": ["Without the coupling, the valence edge at Γ has three levels within 22 meV. With it, the second pair of levels there lies 10 meV lower than the first, and the third 26 meV lower. The closest fit to one threefold level has a split-off energy of 12 meV. That doesn't count as a value, since unrelated levels can fit so small an energy by chance.", "Without the coupling, the conduction edge isn't a threefold level that lies clear of the other bands, so it gets no split-off energy.", "Spins at the valence edge: the band's two branches lie 36 meV apart. The edge lies 0.116 Å⁻¹ from Γ, where time reversal makes them meet, and 7.0 meV higher than the band there. Near Γ they part by 2αk, with a linear coefficient α of 0.14 eV Å across [0 0 1] and next to nothing along it. The two branches carry next to no spin.", "Spins at the conduction edge: the band's two branches lie 12 meV apart. The edge lies 0.023 Å⁻¹ from Γ, where time reversal makes them meet, and 1.2 meV lower than the band there. Near Γ they part by 2αk, with a linear coefficient α of 0.29 eV Å across [0 0 1] and next to nothing along it. The spins turn the opposite way to k as k goes round the point, in Dresselhaus's pattern. Their component along any one axis makes up at most 50% of their squared length, with each direction of k weighted by its splitting squared. Rashba's pattern makes up 0% of the spins' squared length, with the same weights."]}, "run_times": {"this_property": ["r²SCAN+SOC single point with band energies (12 atoms, 75 k-points, with a search for the band edges over many further k-points): 57 s on 16 vCPUs (AMD EPYC)."]}}